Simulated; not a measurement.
{"formula": "KMg2Cl5", "space_group": "Cmcm", "property": "orbital make-up of the electronic states", "method": {"name": "r²SCAN, with Löwdin's projections of the states", "program": "our DFT code", "known_error": "In our tests on 61 crystals, our DFT code and VASP agreed within 0.05 eV on a centre and 1 point on a share nine times in ten, but another choice of orbitals often changes a share by 10 to 60% of itself, and typically moves a centre by 0.1 eV, or by 0.3 for an early metal's d and 0.7 for a metal's p."}, "notes": ["Our DFT code projects the states on free atoms' orbitals, made orthogonal by Löwdin's method, and our own script averages over energy, so counts and shares are approximate.", "A shell's centre is the mean energy of the middle 80% of its filled states, over all its element's atoms, and its marks are the means around their 10% and 90% points. Its count includes its share of the bonds, so a formally empty shell has one too.", "Energies are from the valence-band top, and states are counted down to −17 eV. A shell may have gaps between its marks, so its centre is a mean and needn't be a level. Weight in a distant band can pull a mark far out, and the centre too.", "The shares of the highest filled and the lowest empty state are means over any states that are degenerate with them. Those within 0.3 eV can differ, since a flatter band nearby can outweigh that state.", "The remaining notes are on the crystal's structure and ground state.", "The gap of a halide in r²SCAN is typically 25 to 35% too narrow, by our tests."], "caution": "Some of these results are doubtful; see the notes after them.", "structure": {"cell": {"a": 5.16, "b": 11.72, "c": 12.606}, "sites": [["K", "4c", 0, 0.0158, 0.25], ["Mg", "8f", 0, 0.3545, 0.0569], ["Cl", "4c", 0, 0.2885, 0.25], ["Cl", "8f", 0, 0.1646, 0.5376], ["Cl", "8f", 0, 0.4488, 0.6186]], "relaxed_in": "r²SCAN", "starting_structure": "a calculated one from the Alexandria database"}, "values": {"filled_shells": {"K 3p": {"electrons_per_atom": 6.0, "centre_eV": -11.32, "lower_mark_eV": -11.4, "upper_mark_eV": -11.2}, "Cl 3p": {"electrons_per_atom": 5.8, "centre_eV": -1.58, "lower_mark_eV": -3.2, "upper_mark_eV": -0.5}}, "shares_within_0.3_eV_of_the_valence_band_top_percent": {"Cl 3p": 99, "the rest": 1}, "shares_within_0.3_eV_of_the_conduction_band_bottom_percent": {"Cl 3p": 5, "the rest": 95}, "shares_of_the_highest_filled_state_percent": {"Cl 3p": 99, "the rest": 1}, "shares_of_the_lowest_empty_state_percent": {"Cl 3p": 3, "the rest": 97}}, "ground_state": {"method": "r²SCAN", "program": "our DFT code", "energy_above_hull_meV_per_atom": 42, "magnetic_order": "none"}, "notes_on_the_results": {"notes": ["The highest energy at which K 3p holds most of the states is −11.17 eV, and the next band begins 7.15 eV above that.", "The rest of the states lies in shells that aren't named, such as most elements' outer s, or in no orbital, as between the atoms. At the conduction-band bottom it is so large that the named shells are a poor description. Most metals' empty p shells aren't projected on, so their neighbours' counts and shares take in part of that weight."]}, "run_times": {"this_property": ["Our DFT code, r²SCAN single point with density of states (16 atoms, 108 k-points, 720-point k-mesh for the density of states): 14 s on 16 vCPUs (AMD EPYC)."]}}